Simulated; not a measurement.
{"film": "organosilicate glass (SiCOH) with two methyl groups to three Si", "gas": "CO", "method": "Plane-wave PAW DFT in VASP 6.6.1, at Γ, in fixed periodic cells with one neutral molecule or atom of the gas. The learned potential PET-MAD-S 1.6, with D3, proposed the sites and paths, and chose the optimiser's steps. Any structure here was then relaxed on r²SCAN+rVV10's own forces, with a cutoff of 400 eV and VASP's standard PAW datasets for most non-metals. Those settings also gave the vibrations, and leave multiple bonds such as N₂'s about 1% too long. Energies are single points at those structures, with more accurate datasets and a cutoff of 600 eV, in r²SCAN+rVV10, rev-vdW-DF2, PBE0-D3(BJ) and r²SCAN. The last lacks long-range dispersion, and any of them may prefer another site or path than the first's. Spin is assumed to be absent. Energies have no zero-point or thermal term, unless they say so.", "cells": "The film is modelled by 5 periodic cells, with no surface, which were chosen from 12 for a low energy and a wide gap. Each was built from chosen groups, with no dangling bond, by Wooten, Winer and Weaire's bond switching on our own rough springs, at a chosen 1.45 g/cm³, so its chemistry is assumed, and a deposited film has more defects. The learned potential PET-MAD-S 1.6 then relaxed each, with or without a brief anneal, and kept whichever of 50 or more local disturbances lowered it, and r²SCAN+rVV10 relaxed it to zero stress. This case tried 5 of them, with their atoms relaxed again in VASP.", "check_against_measurements": "This case has no verdict of its own. r²SCAN+rVV10's medians, with zero-point energy, were compared with measurements by marks that were set beforehand. For He, Ne, H₂, O₂, Ar and N₂ in plain, melt-quenched amorphous SiO₂ they're 0.07 eV from silica glass's heats of solution on average, and five bind too strongly. That passes the mark of 0.1 eV, but is 64% of their mean size, so it shows little more than that they're small. SiO₂ of ordinary density that was built by bond switching does the same.", "known_errors": "These are in r²SCAN+rVV10, with percentages of the values' mean size. A case's cells scatter by 0.12 eV (33%) on average, as a standard deviation, so a median of five is itself rough. In cells of 22 films, nearly all of light elements, eight k-points, relaxing at the final settings, or single points in a second code (our DFT code) each moved the value by at most 0.006 eV (under 2%) on average, as did eight copies of the cell with one molecule, in the learned potential. A harder search from another seed found a site more than 0.05 eV lower in 1 of 30 cells, by 0.38 eV (57% of that one).", "film_alone": {"atoms_in_a_cell": {"Si": 27, "C": 18, "O": 45, "H": 54}, "density_g_per_cm3": 1.61, "median_gap_at_Γ_eV": {"r²SCAN+rVV10": 6.12, "rev-vdW-DF2": 5.34, "PBE0-D3(BJ)": 7.88, "r²SCAN": 6.26}}, "definitions": "A cell's energy of solution is that of moving one molecule or atom from the vacuum to the lowest site found in that cell, and is negative where it binds. The gas has to stay whole, with no new covalent bond, though it may bind to a metal's ion, and H₂O, NH₃, HF and H₂ to any cation. The potential relaxed it from dozens of starts in each cell, and r²SCAN+rVV10 from the lowest few of those. A real film also has rare sites that cells so small lack, which could hold the first of a gas more tightly. The gas's vibrations are harmonic, with the film held. One whose force constant is negative or under 0.05 eV/Å² is listed as soft, and is raised to that wherever it's used. The film's strain energy is that of its atoms as they stand, with the gas taken away, minus the relaxed film's. Two of the film's atoms count as bonded up to 0.33 Å beyond their covalent radii's sum, but not a metal to a metal, Si or Ge, nor two cations that only share an edge. A bond is listed as broken or made only if their distance also changes by more than 0.5 Å.", "cells_with_a_value": 5, "free_gas_in_r²SCAN+rVV10": {"bonds_Å": [1.135], "wavenumbers_per_cm": [2190]}, "median_energy_of_solution_eV": {"r²SCAN+rVV10": -0.27, "rev-vdW-DF2": -0.22, "PBE0-D3(BJ)": -0.25, "r²SCAN": -0.07}, "methods_with_dispersion_agree": {"on_the_sign": true, "spread_eV": 0.05, "as_a_percent_of_r²SCAN+rVV10's": 19}, "r²SCAN+rVV10's_median_with_the_gas's_zero-point_energy_eV": -0.24, "by_cell": {"cell 1": {"energy_above_the_free_gas_eV": {"r²SCAN+rVV10": -0.2, "rev-vdW-DF2": -0.16, "PBE0-D3(BJ)": -0.2, "r²SCAN": 0.0}, "r²SCAN+rVV10": {"zero-point_energy_above_the_free_gas's_eV": 0.03, "gas's_wavenumbers_per_cm": [60, 90, 100, 110, 110, 2180], "gas's_bonds_Å": [1.136], "nearest_contacts_Å": "O···H 2.55, O···H 2.62, O···H 2.80, C···H 2.82, C···H 2.89, C···H 2.95", "gas's_Bader_charge": -0.02, "from_its_centre_to_the_untouched_film's_nearest_atom_Å": 2.51, "film's_largest_move_Å": "H 0.44", "film's_strain_energy_eV": 0.02, "film's_bonds_changed": "none", "gas's_atoms_from_its_centre_Å": "O -0.04 0.04 -0.48; C 0.06 -0.06 0.64", "film's_atoms_within_4_Å_of_that_centre": "H -2.44 -0.81 -0.66; H 1.48 -1.91 -1.34; H -0.44 2.55 -1.66; O 0.60 2.96 0.85; H 2.03 -1.99 1.51; H -2.11 2.22 -1.16; O 3.30 0.22 0.15; H -2.27 -2.44 0.03; H -2.26 0.02 2.47; C -2.96 -1.59 -0.09; H 1.00 0.78 3.16; O 2.41 0.95 -2.24; H 0.46 -0.94 -3.31; C -1.33 2.98 -1.19; H -3.20 -1.19 0.89; C 2.54 -1.85 -1.61; Si 3.26 -0.17 -1.43; Si -0.88 3.54 0.52; O -1.87 2.92 1.65; Si 1.65 2.92 2.09"}}, "cell 2": {"energy_above_the_free_gas_eV": {"r²SCAN+rVV10": -0.31, "rev-vdW-DF2": -0.28, "PBE0-D3(BJ)": -0.31, "r²SCAN": -0.1}, "r²SCAN+rVV10": {"zero-point_energy_above_the_free_gas's_eV": 0.03, "gas's_wavenumbers_per_cm": [40, 70, 80, 100, 130, 2180], "gas's_bonds_Å": [1.137], "nearest_contacts_Å": "C···H 2.83, O···H 2.85, O···H 2.87, C···O 3.17, C···O 3.22, O···O 3.27", "gas's_Bader_charge": -0.01, "from_its_centre_to_the_untouched_film's_nearest_atom_Å": 2.99, "film's_largest_move_Å": "H 0.23", "film's_strain_energy_eV": 0.0, "film's_bonds_changed": "none", "gas's_atoms_from_its_centre_Å": "O -0.14 -0.47 -0.01; C 0.18 0.62 0.01", "film's_atoms_within_4_Å_of_that_centre": "O -0.02 0.11 3.19; H -0.54 -2.37 -2.10; H -2.13 -1.84 -1.56; O 2.95 -1.09 0.85; O -2.69 1.91 0.39; O -0.68 0.39 -3.25; H 1.04 3.05 1.17; O 1.20 -2.10 2.58; O 1.68 1.44 -2.80; C -1.56 -2.17 -2.44; Si 2.30 -2.44 1.46; O 1.60 -3.28 0.26; O -1.25 2.30 2.59; O 3.53 0.19 -1.38; H 1.66 -1.68 -2.97; Si 0.27 1.66 -3.55"}}, "cell 3": {"energy_above_the_free_gas_eV": {"r²SCAN+rVV10": -0.27, "rev-vdW-DF2": -0.22, "PBE0-D3(BJ)": -0.25, "r²SCAN": -0.04}, "r²SCAN+rVV10": {"zero-point_energy_above_the_free_gas's_eV": 0.03, "gas's_wavenumbers_per_cm": [60, 80, 100, 130, 140, 2180], "gas's_bonds_Å": [1.136], "nearest_contacts_Å": "C···H 2.60, C···H 2.78, C···H 2.97, O···O 2.98, C···H 2.99, C···O 3.04", "gas's_Bader_charge": -0.01, "from_its_centre_to_the_untouched_film's_nearest_atom_Å": 2.77, "film's_largest_move_Å": "H 0.30", "film's_strain_energy_eV": 0.02, "film's_bonds_changed": "none", "gas's_atoms_from_its_centre_Å": "O 0.34 0.33 0.12; C -0.45 -0.44 -0.16", "film's_atoms_within_4_Å_of_that_centre": "H -2.80 0.61 -0.57; H -0.19 -1.83 2.48; O -0.99 1.08 -2.74; H -0.02 -1.89 -2.49; H -1.66 -0.86 2.52; O 2.97 -0.96 0.62; O -1.49 2.86 0.98; O 1.63 -2.86 -0.74; C -1.24 -1.84 2.78; O 1.02 2.94 1.80; O 2.17 2.95 -0.58; O 2.65 1.06 -2.40; Si 3.04 -2.13 -0.51; C -3.42 1.51 -0.57; H -1.75 -2.60 2.19; O 3.21 1.55 1.42; C -0.20 -1.55 -3.51; Si -1.47 -0.23 -3.58; Si -2.43 3.03 -0.34; Si 2.43 2.89 1.01; Si -0.72 2.67 -2.85"}}, "cell 4": {"energy_above_the_free_gas_eV": {"r²SCAN+rVV10": -0.2, "rev-vdW-DF2": -0.22, "PBE0-D3(BJ)": -0.24, "r²SCAN": -0.07}, "r²SCAN+rVV10": {"zero-point_energy_above_the_free_gas's_eV": 0.01, "gas's_wavenumbers_per_cm": ["soft", 40, 40, 50, 80, 2180], "gas's_bonds_Å": [1.136], "nearest_contacts_Å": "O···H 2.95, O···H 2.99, C···H 3.00, O···H 3.03, C···H 3.06, O···H 3.18", "gas's_Bader_charge": -0.01, "from_its_centre_to_the_untouched_film's_nearest_atom_Å": 3.08, "film's_largest_move_Å": "H 0.13", "film's_strain_energy_eV": 0.01, "film's_bonds_changed": "none", "gas's_atoms_from_its_centre_Å": "O -0.29 0.35 0.16; C 0.39 -0.47 -0.22", "film's_atoms_within_4_Å_of_that_centre": "H 0.40 1.36 2.85; H -0.65 -3.13 0.69; H -2.91 0.99 -1.14; H -3.08 -0.34 1.14; H 3.33 0.16 0.32; H -1.11 0.51 3.23; O 0.93 -1.72 2.96; H 3.00 1.78 0.97; C -0.14 0.81 3.63; H 0.36 -0.85 -3.67; H 3.06 0.29 -2.29; H -1.38 -0.58 -3.54; H -3.06 -2.11 1.22; H -2.61 2.37 1.87; C 3.79 1.12 0.58"}}, "cell 5": {"energy_above_the_free_gas_eV": {"r²SCAN+rVV10": -0.28, "rev-vdW-DF2": -0.25, "PBE0-D3(BJ)": -0.27, "r²SCAN": -0.07}, "r²SCAN+rVV10": {"zero-point_energy_above_the_free_gas's_eV": 0.03, "gas's_wavenumbers_per_cm": [50, 70, 80, 100, 100, 2200], "gas's_bonds_Å": [1.134], "nearest_contacts_Å": "O···H 2.72, C···H 2.75, C···H 2.79, O···H 2.81, C···H 2.92, O···O 3.10", "gas's_Bader_charge": -0.01, "from_its_centre_to_the_untouched_film's_nearest_atom_Å": 2.84, "film's_largest_move_Å": "H 0.22", "film's_strain_energy_eV": 0.01, "film's_bonds_changed": "none", "gas's_atoms_from_its_centre_Å": "O 0.03 0.27 0.41; C -0.05 -0.36 -0.54", "film's_atoms_within_4_Å_of_that_centre": "H -2.19 1.46 -1.33; H 1.32 2.67 0.43; H -0.42 3.04 0.36; O -1.66 -2.06 1.78; H 1.38 -2.51 -1.47; O -3.12 -0.08 0.97; O 2.66 -1.56 1.28; H 0.08 2.78 -1.84; H -1.45 -1.56 -2.63; O 2.72 1.35 -1.66; H -0.11 1.54 -3.10; O 1.93 0.49 2.84; C 0.55 3.37 0.76; O 0.64 -3.20 1.46; O 3.50 0.90 0.81; Si 3.16 -0.18 1.98; Si 2.12 -3.01 0.83; C 0.41 2.47 -2.84; C -3.10 1.96 -0.99; H 0.50 3.29 1.85; Si -3.15 -1.45 1.81; C 2.07 -3.22 -0.99"}}}, "run_times": ["r²SCAN+rVV10 relaxation and vibrations of the free gas, in VASP (2 atoms): 667 s on 16 vCPUs (AMD EPYC).", "single points in r²SCAN+rVV10, then rev-vdW-DF2, then r²SCAN, then PBE0-D3(BJ), in VASP, 16 runs (2 to 146 atoms): 187 to 2,418 s each on 16 vCPUs (AMD EPYC, Intel Xeon).", "r²SCAN+rVV10 relaxation of the film alone, in VASP, 10 runs (144 atoms): 234 to 839 s each on 16 vCPUs (AMD EPYC, Intel Xeon).", "the search for sites and paths with the learned potential PET-MAD-S 1.6, 5 runs (146 atoms): 6,146 to 8,549 s each on 16 vCPUs (AMD EPYC, Intel Xeon).", "r²SCAN+rVV10 relaxation of the gas at a site, in VASP, 20 runs (146 atoms): 213 to 1,213 s each on 16 vCPUs (AMD EPYC, Intel Xeon).", "r²SCAN+rVV10 search for the saddle at a top, in VASP, 46 runs (146 atoms): 506 to 2,921 s each on 16 vCPUs (AMD EPYC, Intel Xeon).", "r²SCAN+rVV10 relaxations from both sides of the highest top, in VASP, 5 runs (146 atoms): 1,184 to 2,540 s each on 16 vCPUs (AMD EPYC, Intel Xeon).", "single points in r²SCAN+rVV10, in VASP, 10 runs (144 atoms): 259 to 519 s each on 16 vCPUs (AMD EPYC, Intel Xeon).", "r²SCAN+rVV10 vibrations of the gas in the held film, in VASP, 10 runs (146 atoms): 557 to 1,050 s each on 16 vCPUs (AMD EPYC, Intel Xeon)."]}